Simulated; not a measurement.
{"material": "PtIn₂ with Ga on 6 of 14 In sites", "family": "alloyed compounds of solder joints and wire bonds", "design": {"compound": "PtIn2", "pad_additive": "none", "pad_percent": 50, "solder_additive": "Ga", "solder_percent": 40}, "formula": "Pt7In8Ga6", "started_from": "a measured structure of the plain compound (source paper unknown; Crystallography Open Database 9009697)", "space_group_of_that_start": "Fm-3m", "method": "r²SCAN, at 0 K, with the cell and atoms relaxed and without spin–orbit coupling", "check_against_measurements": {"summary": "For plain compounds the change of volume passed its check against diffraction, where differences between two missed by 1.6 percentage points (root mean square, 106 crystals), or 2.1 for those of Fe and Co (19). So did an additive's effect on it in alloys without Fe or Co, missing by 0.8 in 10 series. The heat was compared with calorimetry on 52 crystals, and on 11 additions, whose effects it missed by 3.7 kJ for each mole of atoms, against a bar of 2.5, and the energy above rivals is unchecked.", "properties": {"change of volume": {"bar": "missed, with an error in an additive's effect of 1.01 percentage points in alloys with Fe or Co, the only ones that missed, against a bar of 1 and 1.7 for predicting no change", "least_change_taken_as_resolved": "2.2 percentage points"}, "heat of reaction": {"bar": "missed, with an error in a change of 11 kJ for each mole of atoms, against a bar of 8 and 27 for predicting no change", "least_change_taken_as_resolved": "11.1 kJ/mol of atoms"}}}, "warnings": "The compound is in the lowest of the ordered structures that were tried, which isn't always the one that is known, and it may form only when hot or under pressure. Most measured compounds of Cu, Ni, Fe and Co give out more heat than is calculated, so a positive heat needn't mean that one doesn't form. The rivals are the elements and a list of binary compounds, calculated in the same way, with no solid solutions or ternary compounds. Phonons aren't tested.", "volume_change_on_forming_from_the_solid_elements_percent": -3.09, "heat_of_formation_kJ_per_mole_of_atoms": -56.94, "energy_above_its_rivals_kJ_per_mole_of_atoms": 2.63, "rivals_lowest_mixture_by_shares_of_the_atoms": {"PtGa2": 0.429, "PtIn2": 0.571}, "largest_move_of_an_atom_on_relaxing_angstrom": 0.21, "largest_strain_of_the_cells_shape_percent": 0.7, "passes_the_test_of_stability": true, "test_of_stability": "On relaxing, no atom moves by over 0.6 Å and the cell's shape strains by at most 12%. The crystal also lies at most 5 kJ for each mole of atoms above its rivals, or, if the compound without additives already lies above its own rivals, at most 5 kJ more than that.", "volume_cubic_angstrom_per_atom": 19.953, "density_g_per_cm3": 10.71, "structure_before_relaxing": {"cell_angstrom": [[5.8162, 3.358, 3.5898], [-5.8162, 3.358, 3.5898], [0.0, -6.716, 3.5898]], "symbols": ["Pt", "Ga", "Ga", "Pt", "In", "Ga", "Pt", "In", "In", "Pt", "Ga", "Ga", "Pt", "In", "In", "Pt", "Ga", "In", "Pt", "In", "In"], "fractional_positions": [[-0.0, -0.0, -0.0], [0.96429, 0.10714, 0.67857], [0.89286, 0.32143, 0.03571], [0.42857, 0.71429, 0.85714], [0.39286, 0.82143, 0.53571], [0.32143, 0.03571, 0.89286], [0.28571, 0.14286, 0.57143], [0.25, 0.25, 0.25], [0.17857, 0.46429, 0.60714], [0.14286, 0.57143, 0.28571], [0.10714, 0.67857, 0.96429], [0.03571, 0.89286, 0.32143], [0.85714, 0.42857, 0.71429], [0.82143, 0.53571, 0.39286], [0.75, 0.75, 0.75], [0.71429, 0.85714, 0.42857], [0.67857, 0.96429, 0.10714], [0.60714, 0.17857, 0.46429], [0.57143, 0.28571, 0.14286], [0.53571, 0.39286, 0.82143], [0.46429, 0.60714, 0.17857]]}, "structure_after_relaxing": {"cell_angstrom": [[5.8276, 3.3646, 3.5616], [-5.8276, 3.3646, 3.5616], [0.0, -6.7292, 3.5616]], "symbols": ["Pt", "Ga", "Ga", "Pt", "In", "Ga", "Pt", "In", "In", "Pt", "Ga", "Ga", "Pt", "In", "In", "Pt", "Ga", "In", "Pt", "In", "In"], "fractional_positions": [[0.0, 0.0, -0.0], [0.96429, 0.10821, 0.68921], [0.89179, 0.31079, 0.03571], [0.42377, 0.73919, 0.86841], [0.39212, 0.82249, 0.52986], [0.31079, 0.03571, 0.89179], [0.26081, 0.13159, 0.57623], [0.25155, 0.25155, 0.25155], [0.17751, 0.47014, 0.60788], [0.13159, 0.57623, 0.26081], [0.10821, 0.68921, 0.96429], [0.03571, 0.89179, 0.31079], [0.86841, 0.42377, 0.73919], [0.82249, 0.52986, 0.39212], [0.74845, 0.74845, 0.74845], [0.73919, 0.86841, 0.42377], [0.68921, 0.96429, 0.10821], [0.60788, 0.17751, 0.47014], [0.57623, 0.26081, 0.13159], [0.52986, 0.39212, 0.82249], [0.47014, 0.60788, 0.17751]]}, "additives_sites": "One ordered arrangement, the lowest that the learned potential PET-MAD found on relaxing candidates. It also gave the starting volume.", "unused_percentage": "Where the design's additive is \"none\", nothing is added, and the percentage beside it has no effect.", "run_times": ["search of arrangements with the learned potential PET-MAD (21 atoms): 119 s on 16 vCPUs (AMD EPYC).", "r²SCAN relaxation of the cell, 2 runs (21 atoms): 74 to 196 s each on 16 vCPUs (AMD EPYC).", "r²SCAN bands in the DFT code (21 atoms): 30 s on 16 vCPUs (AMD EPYC)."]}